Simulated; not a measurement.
{"formula": "Ag3OsI2F6", "space_group": "C2/m", "property": "relaxed structure and formation energy", "method": {"name": "r²SCAN", "program": "dft", "known_error": "On oxides and halides in our tests, it missed measured formation enthalpies by 0.07 eV per atom and volumes by 1% on average. Its competing phases and elements may have used any of our builds. Put on one zero, their energies agreed within 0.13 meV per atom in nine of ten, but about one magnetic run in fifty ended in another state."}, "notes": ["The values with spin–orbit coupling rest on a further run, with no atom moved and the spins started along c. All the others leave it out.", "The hull is built from a list of measured and predicted phases of these elements, in the same method. Most of those were relaxed by a learned potential and then loosely by DFT, which in a few left the potential's cell as it was.", "In our tests the cohesive energies of 22 transition metals missed by 0.4 eV per atom on average, and a compound carries its elements' errors in proportion.", "A label such as Ag1 counts that element's sites, in the structure's order.", "The formation energy is relative to fcc Ag, hcp Os, solid I₂ and F₂ molecules.", "Our list of phases has no other structure of this formula, so none was compared.", "Its gap is called direct or indirect in the zone of the magnetic cell, which is twice as large as the crystal's primitive cell and folds its bands.", "With spin–orbit coupling a gap in r²SCAN is usually too narrow, so it needn't be nearer the real one than the gap without.", "The magnetic orders were compared without spin–orbit coupling, which is strong on Os, and can change which is lowest.", "r²SCAN can choose the wrong magnetic order, or give one to a crystal that really has none."], "caution": "Some of these results are doubtful; see the notes after them.", "structure": {"cell": {"a": 14.021, "b": 7.342, "c": 4.836, "beta": 92.29}, "sites": [["Ag", "2a", 0, 0, 0], ["Ag", "4f", 0.25, 0.25, 0.5], ["Os", "2d", 0, 0.5, 0.5], ["I", "4i", 0.1899, 0, 0.12], ["F", "4i", 0.3888, 0, 0.7091], ["F", "8j", 0.0571, 0.3152, 0.7239]], "relaxed_in": "r²SCAN", "before_relaxation": {"source": "a calculated one from the Alexandria database", "space_group": "C2/m", "cell": {"a": 14.293, "b": 7.476, "c": 5.074, "beta": 96}, "sites": [["Ag", "2a", 0, 0, 0], ["Ag", "4f", 0.25, 0.25, 0.5], ["Os", "2d", 0, 0.5, 0.5], ["I", "4i", 0.1895, 0, 0.1331], ["F", "4i", 0.3932, 0, 0.7009], ["F", "8j", 0.0609, 0.3158, 0.7192]]}}, "values": {"formation_energy_eV_per_atom": -1.35, "energy_above_hull_meV_per_atom": 0, "cohesive_energy_eV_per_atom": 3.39, "band_gap_eV": 1.16, "gap_is_direct": false, "least_direct_gap_eV": 1.18, "density_g_per_cm3": 5.89, "volume_Å3_per_atom": 20.73, "magnetic_order": "antiferromagnetic", "kind_of_order_is_decided_in_this_method": true, "net_moment_μB_per_formula_unit": 0.0, "formation_energy_with_spin_orbit_eV_per_atom": -1.345, "band_gap_with_spin_orbit_eV": 0.89, "dimensions_of_bonding": 3, "is_polar": false, "nearest_neighbours_Å": {"Os–F": 1.89, "Ag–I": 2.7}, "neighbours": {"Ag1": "2 I at 2.70 Å and 4 F at 2.80 Å", "Ag2": "4 I (2 at 2.71 and 2 at 3.64 Å) and 4 F (2 at 2.83 and 2 at 2.99 Å)", "Os": "6 F at 1.89 Å [OsF₆ octahedron]", "I": "5 Ag (1 at 2.70, 2 at 2.71 and 2 at 3.64 Å)", "F1": "1 Os at 1.89 Å and 2 Ag at 2.83 Å", "F2": "1 Os at 1.89 Å and 1 Ag at 2.80 Å (Os–F–Ag 138°)"}, "shortest_distances_of_other_pairs_Å": {"Ag–Ag": 3.67, "Ag–Os": 3.96}, "lowest_mixture_of_other_formulas": [{"formula": "AgOsF6", "space_group": "P-1", "share_of_atoms": 0.667, "formation_energy_eV_per_atom": -1.857, "structure_is_by_analogy": true}, {"formula": "AgI", "space_group": "P6_3mc", "share_of_atoms": 0.333, "formation_energy_eV_per_atom": -0.311, "structure_is_from": "the Materials Project"}], "energy_above_that_mixture_meV_per_atom": -8}, "notes_on_the_results": {"notes": ["DFT reaches this structure both by itself and after a learned potential has taken the relaxation's first steps. No distortion of lower symmetry was looked for, except any that an order of spins or orbitals brings, so the crystal may be unstable against one.", "Through its 2 I and 4 F, Ag1 shares edges with 4 Ag, and corners with 4 Ag (Ag–I–Ag 115°) and 4 Os. Through its 4 I and 4 F, Ag2 shares faces with 2 Ag, edges with 4 Ag and 2 Os, and corners with 6 Ag. Through its 6 F, Os shares edges with 4 Ag, and corners with 4 Ag.", "Its band edges weren't searched for again with spin–orbit coupling, so its gap with that may be too wide.", "Without a U, the gap in r²SCAN of a compound with moments on an open d shell can be several times too narrow."]}, "run_times": {"relaxation_and_ground_state": ["The learned potential PET-MAD, first guess at the structure, which DFT may not use (12 atoms): 12 s on 4 vCPUs (AMD EPYC).", "r²SCAN single point, 9 runs: from 13 s (12 atoms, 36 k-points, spin-polarised) to 43 s (24 atoms, 18 k-points, spin-polarised, light settings) on 4 vCPUs (Intel Xeon), summing to 3.0 min.", "r²SCAN single point, 4 runs (24 atoms, spin-polarised, light settings): from 13 s (25 k-points) to 37 s (30 k-points) on 16 vCPUs (Intel Xeon), summing to 84 s.", "r²SCAN relaxation, 5 runs (spin-polarised): from 7 s (12 atoms, 24 k-points, 2 steps) to 46 s (12 atoms, 90 k-points, 9 steps) on 16 vCPUs (Intel Xeon), summing to 1.9 min.", "r²SCAN single point with band energies, 3 runs (24 atoms, spin-polarised): from 12 s (16 k-points, bands at 10 k-points) to 89 s (75 k-points, bands at 67 k-points) on 16 vCPUs (Intel Xeon), summing to 2.7 min.", "r²SCAN+SOC single point with band energies (24 atoms, 16 k-points, bands at 10 k-points): 74 s on 16 vCPUs (Intel Xeon).", "Together these used 2.1 vCPU-hours."]}}